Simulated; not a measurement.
{"material": "YC₂ on diamond(001)", "family": "contacts to diamond", "design": {"semiconductor": "diamond", "face": "(001)", "contact": "YC2", "termination": null}, "name": "YC₂ on diamond(001)", "semiconductor": "diamond", "semiconductor_face": "(001)", "contact": "YC2", "contact_structure": "relaxed from COD 1532420", "contact_space_group": "I4/mmm", "spin": "none, so any magnetic order is left out", "terminating_element": null, "segregated_element": null, "method": "Periodic cells of alternating semiconductor and contact, each with two interfaces and its own orientation of the contact, which takes the strain. The learned potential PET-MAD chose each cell's endings and arrangement. Our DFT code then relaxed all but the semiconductor's middle in r²SCAN (PAW, 480 eV). A barrier joins r²SCAN's Fermi level to the bulk's HSE06 band edges through the electrostatic potential in that middle, with spin–orbit coupling in the valence edge. It and the interface energy are means of the cell's two interfaces. The interface energy is against the bulk semiconductor and the strained contact, whose strain energy is the learned potential's, at the chemical potentials given, which are in the middle of any range that is left free, and against the pure element for any added atoms. That with no reservoir has each cell at the potentials that favour it least, of those that the two crystals allow. A relaxation has settled once its forces are under 0.12 eV/Å and the next step promises under 0.03 eV, or once they are under 0.35 eV/Å and two steps have gained under 0.03 eV.", "check_against_measurements": {"summary": "This method failed its comparison with measurements on such contacts. Against published hole barriers of 38 contacts on bare or terminated diamond, it was 0.62 eV off (root mean square), and 0.31 eV too high on average. The difference between two contacts or terminations was 0.66 eV off, which ties with the 0.67 eV of predicting none. Compounds and interface energies are unchecked. That comparison came before terminated faces were made to keep their order, and a rerun of most of those cases was no better. The calculated gap is 5.30 eV, against a measured 5.47 (as quoted by Baumann and Nemanich, Journal of Applied Physics 83, 2072, 1998). So these values are this method's, and aren't known to be a real contact's.", "properties": {}}, "notes": ["with one cell, the barrier is that of the arrangement found, and another search could give a different one", "every interface is clean and at 0 K; the search lets the outer 3 to 4 Å of each crystal mix, which for a reactive metal can take up most or all of the contact, as that may be only 11 Å thick", "the search is short and can miss the lowest arrangement, and the barriers have no image lowering or band bending", "the k-mesh is shifted to leave out the zone's centre, so states at a band's very edge aren't sampled; a negative barrier means that the Fermi level lies in the band, and its size is rough", "VASP supplied the band edges' small steps from the k-mesh to the true extrema, and the spin–orbit shift"], "caution": "Some of these results are doubtful; see the notes after them.", "electron_barrier_eV": 4.83, "hole_barrier_eV": 0.47, "hse06_band_gap_eV": 5.3, "interface_energy_J_per_m2": 3.07, "interface_energy_with_no_reservoir_J_per_m2": 3.07, "values_are": "means over the cells", "cells_without_a_result": 0, "barrier_standard_error_eV": 0.14, "barrier_standard_error_is": "from the 0.14 eV by which such a contact's cells usually scatter", "chemical_potentials_against_the_elements_eV": {"C": 0.0, "Y": -1.35}, "cells": [{"contact_face": "(101)", "contact_strains_percent": [-1.0, -3.1], "area_angstrom2": 50.7, "formula": "C184Y20", "electron_barrier_eV": 4.83, "hole_barrier_eV": 0.47, "interface_energy_J_per_m2": 3.07, "k_mesh": [4, 4, 1], "largest_force_eV_per_angstrom": 0.219, "relaxation_settled": true, "thickest_mixed_layer_angstrom": 0.0, "contact_atoms": 52, "contact_atoms_over_3.6_angstrom_from_the_semiconductors": 36, "structure_from_the_learned_potential": {"lattice_angstrom": [[5.035, 5.035, 0.0], [-5.035, 5.035, 0.0], [-2.837, 2.202, 32.696]], "species": ["Y", "Y", "Y", "Y", "C", "C", "C", "C", "C", "C", "C", "C", "Y", "Y", "Y", "Y", "C", "C", "C", "C", "C", "C", "C", "C", "C", "C", "C", "C", "C", "C", "C", "C", "C", "C", "C", "C", "C", "C", "C", "C", "C", "C", "C", "C", "C", "C", "C", "C", "C", "C", "C", "C", "C", "C", "C", "C", "C", "C", "C", "C", "C", "C", "C", "C", "C", "C", "C", "C", "C", "C", "C", "C", "C", "C", "C", "C", "C", "C", "C", "C", "C", "C", "C", "C", "C", "C", "C", "C", "C", "C", "C", "C", "C", "C", "C", "C", "C", "C", "C", "C", "C", "C", "C", "C", "C", "C", "C", "C", "C", "C", "C", "C", "C", "C", "C", "C", "C", "C", "C", "C", "C", "C", "C", "C", "C", "C", "C", "C", "C", "C", "C", "C", "C", "C", "C", "C", "C", "C", "C", "C", "C", "C", "C", "C", "C", "C", "C", "C", "C", "C", "C", "C", "C", "C", "C", "C", "C", "C", "C", "C", "C", "C", "C", "C", "C", "C", "C", "C", "Y", "Y", "Y", "Y", "C", "C", "C", "C", "C", "C", "C", "C", "Y", "Y", "Y", "Y", "C", "C", "C", "C", "C", "C", "C", "C", "Y", "Y", "Y", "Y", "C", "C", "C", "C", "C", "C", "C", "C"], "cartesian_positions_angstrom": [[-2.588, 6.233, -14.198], [1.239, 7.601, -14.126], [3.805, 5.106, -13.986], [0.046, 3.814, -13.933], [-2.391, 4.084, -12.794], [1.743, 5.704, -12.676], [0.695, 1.713, -12.604], [-0.485, 8.413, -12.402], [-1.687, 4.861, -12.079], [1.989, 4.704, -11.921], [-0.264, 1.99, -11.818], [-0.028, 7.611, -11.526], [2.468, 2.557, -10.778], [2.556, 7.511, -10.77], [0.008, 5.175, -10.306], [-0.013, 10.039, -10.263], [-1.676, 3.787, -8.848], [-3.331, 3.788, -8.852], [-1.691, 6.3, -8.847], [3.341, 3.781, -8.843], [-3.343, 6.294, -8.842], [3.35, 6.283, -8.834], [1.679, 3.781, -8.834], [1.696, 6.29, -8.839], [-1.35, 2.523, -8.022], [-1.356, 7.553, -8.02], [-1.358, 5.039, -8.02], [1.368, 7.558, -8.028], [-3.661, 5.041, -8.023], [1.357, 2.523, -8.014], [1.369, 5.037, -8.014], [3.672, 5.036, -8.01], [0.001, 2.526, -7.212], [0.007, 7.557, -7.205], [0.008, 10.072, -7.194], [0.008, 5.04, -7.193], [-2.514, 2.52, -7.023], [-2.513, 5.044, -7.018], [-2.512, 7.56, -7.015], [2.523, 5.036, -7.011], [0.002, 6.295, -6.275], [0.001, 8.817, -6.272], [0.004, 3.78, -6.275], [0.007, 1.265, -6.283], [-2.518, 6.304, -6.179], [2.524, 6.298, -6.179], [-2.509, 3.778, -6.179], [2.508, 3.779, -6.165], [-3.784, 6.292, -5.336], [1.24, 3.78, -5.322], [1.257, 6.298, -5.336], [-1.242, 3.778, -5.331], [-1.249, 6.298, -5.331], [1.256, 8.812, -5.338], [-1.239, 1.259, -5.337], [-1.255, 8.815, -5.33], [1.245, 5.043, -4.443], [-1.246, 7.558, -4.444], [1.244, 2.515, -4.444], [-1.245, 5.038, -4.445], [-1.244, 2.516, -4.448], [3.791, 5.039, -4.446], [1.246, 7.555, -4.447], [-3.79, 5.035, -4.448], [0.0, 0.0, -3.561], [0.0, 2.518, -3.561], [-2.518, 2.518, -3.561], [-2.518, 5.036, -3.561], [2.518, 2.518, -3.561], [2.518, 5.036, -3.561], [0.0, 5.036, -3.561], [0.0, 7.553, -3.561], [0.0, 1.259, -2.67], [0.0, 3.777, -2.67], [-2.518, 3.777, -2.67], [-2.518, 6.294, -2.67], [2.518, 3.777, -2.67], [2.518, 6.294, -2.67], [0.0, 6.294, -2.67], [0.0, 8.812, -2.67], [-3.777, 3.777, -1.78], [1.259, 1.259, -1.78], [-1.259, 1.259, -1.78], [-1.259, 3.777, -1.78], [-1.259, 6.294, -1.78], [3.777, 3.777, -1.78], [1.259, 3.777, -1.78], [1.259, 6.294, -1.78], [-3.777, 5.036, -0.89], [1.259, 2.518, -0.89], [-1.259, 2.518, -0.89], [-1.259, 5.036, -0.89], [-1.259, 7.553, -0.89], [3.777, 5.036, -0.89], [1.259, 5.036, -0.89], [1.259, 7.553, -0.89], [-2.518, 2.518, 0.0], [-2.518, 5.036, 0.0], [0.0, 0.0, 0.0], [0.0, 2.518, 0.0], [0.0, 5.036, 0.0], [0.0, 7.553, 0.0], [2.518, 2.518, 0.0], [2.518, 5.036, 0.0], [-2.518, 3.777, 0.89], [-2.518, 6.294, 0.89], [0.0, 1.259, 0.89], [0.0, 3.777, 0.89], [0.0, 6.294, 0.89], [0.0, 8.812, 0.89], [2.518, 3.777, 0.89], [2.518, 6.294, 0.89], [-1.259, 1.259, 1.78], [-1.259, 3.777, 1.78], [-3.777, 3.777, 1.78], [1.259, 1.259, 1.78], [1.259, 3.777, 1.78], [1.259, 6.294, 1.78], [-1.259, 6.294, 1.78], [3.777, 3.777, 1.78], [-1.259, 2.518, 2.67], [-1.259, 5.036, 2.67], [-3.777, 5.036, 2.67], [1.259, 2.518, 2.67], [1.259, 5.036, 2.67], [1.259, 7.553, 2.67], [-1.259, 7.553, 2.67], [3.777, 5.036, 2.67], [0.0, 0.0, 3.561], [0.0, 2.518, 3.561], [-2.518, 2.518, 3.561], [-2.518, 5.036, 3.561], [2.518, 2.518, 3.561], [2.518, 5.036, 3.561], [0.0, 5.036, 3.561], [0.0, 7.553, 3.561], [-2.506, 3.776, 4.411], [2.514, 3.777, 4.411], [-0.002, 3.776, 4.402], [0.001, 8.812, 4.409], [-0.009, 6.295, 4.503], [0.01, 1.26, 4.505], [2.511, 6.294, 4.502], [-2.512, 6.294, 4.5], [-1.251, 3.772, 5.26], [3.772, 3.779, 5.247], [-3.768, 3.774, 5.252], [1.256, 3.778, 5.251], [1.252, 6.294, 5.415], [-3.764, 6.289, 5.422], [-1.265, 6.293, 5.449], [-1.26, 1.259, 5.428], [1.265, 7.65, 6.253], [1.26, 4.942, 6.25], [1.258, 2.614, 6.253], [-3.769, 4.93, 6.258], [-1.262, 7.659, 6.262], [-1.253, 4.931, 6.264], [3.768, 4.946, 6.252], [-1.262, 2.601, 6.258], [2.504, 4.625, 7.072], [0.003, 7.994, 7.084], [2.504, 2.936, 7.082], [-2.508, 4.598, 7.085], [0.016, 4.61, 7.086], [-2.524, 2.938, 7.082], [0.001, 9.648, 7.077], [0.012, 2.924, 7.077], [1.12, 6.347, 8.594], [-3.72, 6.186, 8.594], [-1.191, 3.686, 8.981], [3.684, 3.88, 8.996], [-1.179, 6.469, 9.874], [-3.579, 3.947, 10.007], [-0.794, 1.478, 10.085], [1.496, 4.289, 10.161], [-2.103, 6.812, 10.693], [1.723, 7.965, 10.731], [4.442, 5.547, 10.899], [0.47, 4.469, 10.906], [1.048, 2.367, 12.174], [2.325, 6.086, 12.181], [-1.436, 4.95, 12.315], [-0.113, 8.688, 12.34], [-1.279, 2.555, 13.397], [0.045, 6.35, 13.482], [-3.746, 5.132, 13.483], [2.524, 3.793, 13.422], [-0.52, 3.306, 14.14], [0.829, 7.115, 14.186], [-2.979, 5.918, 14.187], [3.279, 4.55, 14.162], [0.981, 4.777, 15.407], [-2.762, 3.595, 15.45], [-1.483, 7.343, 15.476], [-0.284, 1.034, 15.407], [2.402, 6.263, 16.673], [-1.262, 5.088, 16.738], [0.014, 8.871, 16.736], [1.221, 2.451, 16.712], [-1.854, 2.033, 17.334], [-0.507, 5.831, 17.495], [-4.239, 4.569, 17.469], [1.97, 3.222, 17.439]]}, "structure_relaxed_in_r2scan": {"lattice_angstrom": [[5.035, 5.035, 0.0], [-5.035, 5.035, 0.0], [-2.918, 2.142, 32.762]], "species": ["Y", "Y", "Y", "Y", "C", "C", "C", "C", "C", "C", "C", "C", "Y", "Y", "Y", "Y", "C", "C", "C", "C", "C", "C", "C", "C", "C", "C", "C", "C", "C", "C", "C", "C", "C", "C", "C", "C", "C", "C", "C", "C", "C", "C", "C", "C", "C", "C", "C", "C", "C", "C", "C", "C", "C", "C", "C", "C", "C", "C", "C", "C", "C", "C", "C", "C", "C", "C", "C", "C", "C", "C", "C", "C", "C", "C", "C", "C", "C", "C", "C", "C", "C", "C", "C", "C", "C", "C", "C", "C", "C", "C", "C", "C", "C", "C", "C", "C", "C", "C", "C", "C", "C", "C", "C", "C", "C", "C", "C", "C", "C", "C", "C", "C", "C", "C", "C", "C", "C", "C", "C", "C", "C", "C", "C", "C", "C", "C", "C", "C", "C", "C", "C", "C", "C", "C", "C", "C", "C", "C", "C", "C", "C", "C", "C", "C", "C", "C", "C", "C", "C", "C", "C", "C", "C", "C", "C", "C", "C", "C", "C", "C", "C", "C", "C", "C", "C", "C", "C", "C", "Y", "Y", "Y", "Y", "C", "C", "C", "C", "C", "C", "C", "C", "Y", "Y", "Y", "Y", "C", "C", "C", "C", "C", "C", "C", "C", "Y", "Y", "Y", "Y", "C", "C", "C", "C", "C", "C", "C", "C"], "cartesian_positions_angstrom": [[-2.478, 6.275, -14.191], [1.307, 7.632, -14.135], [3.862, 5.134, -13.979], [0.077, 3.828, -13.966], [-2.337, 4.1, -12.823], [1.763, 5.722, -12.703], [0.741, 1.732, -12.664], [-0.449, 8.405, -12.432], [-1.622, 4.894, -12.131], [1.958, 4.682, -11.997], [-0.273, 1.868, -11.918], [-0.012, 7.559, -11.591], [2.45, 2.554, -10.736], [2.563, 7.499, -10.743], [0.016, 5.193, -10.294], [-0.029, 10.003, -10.232], [-1.668, 3.785, -8.866], [-3.347, 3.776, -8.868], [-1.685, 6.3, -8.849], [3.352, 3.777, -8.853], [-3.363, 6.289, -8.864], [3.36, 6.288, -8.846], [1.663, 3.781, -8.848], [1.691, 6.296, -8.843], [-1.338, 2.522, -8.033], [-1.347, 7.556, -8.028], [-1.351, 5.039, -8.026], [1.352, 7.557, -8.026], [-3.674, 5.033, -8.024], [1.34, 2.517, -8.03], [1.358, 5.038, -8.016], [3.68, 5.035, -8.014], [0.001, 2.518, -7.217], [0.0, 7.554, -7.212], [0.004, 10.07, -7.198], [0.003, 5.036, -7.202], [-2.51, 2.522, -7.034], [-2.515, 5.036, -7.026], [-2.521, 7.555, -7.035], [2.52, 5.035, -7.021], [0.002, 6.294, -6.285], [0.003, 8.81, -6.285], [0.002, 3.774, -6.286], [0.004, 1.264, -6.287], [-2.515, 6.297, -6.182], [2.52, 6.297, -6.181], [-2.512, 3.778, -6.18], [2.516, 3.777, -6.18], [-3.789, 6.295, -5.34], [1.245, 3.777, -5.338], [1.248, 6.297, -5.341], [-1.239, 3.775, -5.339], [-1.243, 6.296, -5.339], [1.248, 8.813, -5.34], [-1.241, 1.262, -5.342], [-1.244, 8.814, -5.34], [1.244, 5.037, -4.451], [-1.245, 7.556, -4.452], [1.245, 2.519, -4.45], [-1.244, 5.035, -4.452], [-1.245, 2.519, -4.449], [3.789, 5.038, -4.45], [1.244, 7.554, -4.45], [-3.789, 5.037, -4.449], [0.0, 0.0, -3.561], [0.0, 2.518, -3.561], [-2.518, 2.518, -3.561], [-2.518, 5.036, -3.561], [2.518, 2.518, -3.561], [2.518, 5.036, -3.561], [0.0, 5.036, -3.561], [0.0, 7.553, -3.561], [0.0, 1.259, -2.67], [0.0, 3.777, -2.67], [-2.518, 3.777, -2.67], [-2.518, 6.294, -2.67], [2.518, 3.777, -2.67], [2.518, 6.294, -2.67], [0.0, 6.294, -2.67], [0.0, 8.812, -2.67], [-3.777, 3.777, -1.78], [1.259, 1.259, -1.78], [-1.259, 1.259, -1.78], [-1.259, 3.777, -1.78], [-1.259, 6.294, -1.78], [3.777, 3.777, -1.78], [1.259, 3.777, -1.78], [1.259, 6.294, -1.78], [-3.777, 5.036, -0.89], [1.259, 2.518, -0.89], [-1.259, 2.518, -0.89], [-1.259, 5.036, -0.89], [-1.259, 7.553, -0.89], [3.777, 5.036, -0.89], [1.259, 5.036, -0.89], [1.259, 7.553, -0.89], [-2.518, 2.518, 0.0], [-2.518, 5.036, 0.0], [0.0, 0.0, 0.0], [0.0, 2.518, 0.0], [0.0, 5.036, 0.0], [0.0, 7.553, 0.0], [2.518, 2.518, 0.0], [2.518, 5.036, 0.0], [-2.518, 3.777, 0.89], [-2.518, 6.294, 0.89], [0.0, 1.259, 0.89], [0.0, 3.777, 0.89], [0.0, 6.294, 0.89], [0.0, 8.812, 0.89], [2.518, 3.777, 0.89], [2.518, 6.294, 0.89], [-1.259, 1.259, 1.78], [-1.259, 3.777, 1.78], [-3.777, 3.777, 1.78], [1.259, 1.259, 1.78], [1.259, 3.777, 1.78], [1.259, 6.294, 1.78], [-1.259, 6.294, 1.78], [3.777, 3.777, 1.78], [-1.259, 2.518, 2.67], [-1.259, 5.036, 2.67], [-3.777, 5.036, 2.67], [1.259, 2.518, 2.67], [1.259, 5.036, 2.67], [1.259, 7.553, 2.67], [-1.259, 7.553, 2.67], [3.777, 5.036, 2.67], [0.0, 0.0, 3.561], [0.0, 2.518, 3.561], [-2.518, 2.518, 3.561], [-2.518, 5.036, 3.561], [2.518, 2.518, 3.561], [2.518, 5.036, 3.561], [0.0, 5.036, 3.561], [0.0, 7.553, 3.561], [-2.517, 3.776, 4.41], [2.519, 3.776, 4.406], [0.001, 3.776, 4.408], [-0.003, 8.813, 4.409], [-0.004, 6.295, 4.499], [-0.002, 1.258, 4.498], [2.52, 6.297, 4.5], [-2.516, 6.295, 4.501], [-1.256, 3.772, 5.263], [3.773, 3.778, 5.263], [-3.778, 3.772, 5.253], [1.262, 3.775, 5.25], [1.255, 6.292, 5.413], [-3.776, 6.29, 5.416], [-1.259, 6.295, 5.432], [-1.257, 1.257, 5.429], [1.256, 7.642, 6.244], [1.258, 4.945, 6.24], [1.26, 2.606, 6.243], [-3.776, 4.938, 6.243], [-1.265, 7.637, 6.256], [-1.255, 4.952, 6.25], [3.773, 4.956, 6.248], [-1.257, 2.593, 6.252], [2.505, 4.648, 7.07], [-0.005, 7.978, 7.075], [2.509, 2.916, 7.083], [-2.511, 4.608, 7.073], [0.007, 4.632, 7.074], [-2.521, 2.92, 7.083], [-0.001, 9.662, 7.078], [0.013, 2.912, 7.07], [1.148, 6.348, 8.551], [-3.721, 6.201, 8.552], [-1.187, 3.716, 8.927], [3.706, 3.878, 8.932], [-1.143, 6.48, 9.923], [-3.571, 3.966, 10.04], [-0.769, 1.516, 10.14], [1.519, 4.321, 10.206], [-2.108, 6.775, 10.703], [1.687, 7.963, 10.74], [4.419, 5.535, 10.894], [0.453, 4.442, 10.895], [1.028, 2.349, 12.181], [2.301, 6.069, 12.194], [-1.475, 4.897, 12.295], [-0.171, 8.639, 12.322], [-1.3, 2.546, 13.423], [0.007, 6.316, 13.49], [-3.783, 5.094, 13.5], [2.503, 3.758, 13.448], [-0.555, 3.301, 14.166], [0.791, 7.063, 14.203], [-3.027, 5.866, 14.206], [3.261, 4.509, 14.183], [0.978, 4.753, 15.404], [-2.801, 3.559, 15.493], [-1.498, 7.303, 15.495], [-0.326, 1.011, 15.412], [2.408, 6.256, 16.72], [-1.279, 5.038, 16.785], [-0.02, 8.838, 16.751], [1.205, 2.42, 16.723], [-1.849, 2.014, 17.38], [-0.522, 5.777, 17.532], [-4.298, 4.536, 17.503], [1.947, 3.184, 17.449]]}}], "notes_on_the_results": {"notes": ["at hole barriers under 0.59 eV the Fermi level is inside r²SCAN's own valence band, whose holes may hold the barrier up"]}, "run_times": ["structure search with the learned potential PET-MAD, 3 runs (102 to 204 atoms): 919 to 2,018 s each on 16 vCPUs (AMD EPYC).", "r²SCAN relaxation in our DFT code (204 atoms): 228 s on 16 vCPUs (AMD EPYC).", "r²SCAN single point in our DFT code (204 atoms): 431 s on 16 vCPUs (Intel Xeon)."]}